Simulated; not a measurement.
{"formula": "Ba2Cu2AlF12", "space_group": "P-1", "property": "shifts of the vibrations at Γ with pressure", "method": {"name": "harmonic modes at Γ, from force constants by displacements in r²SCAN, in cells with 1% less and more volume, with the shape and atoms relaxed, in the same magnetic order", "program": "The DFT code, with our own scripts for the modes and their slopes", "known_error": "We haven't tested a magnet's slopes against measurement, but in 14 insulators without moments, half of 62 measured slopes, all under 10 cm⁻¹ per GPa, were met within 0.4."}, "notes": ["A Grüneisen parameter is −d ln ν/d ln V, and a slope is that times the frequency over the bulk modulus, both at zero pressure and 0 K.", "In our tests, two codes' Grüneisen parameters differed by up to 0.15 for lines above 170 cm⁻¹, and mostly by up to 0.4 for those from 90 to 150, and none under 90 was compared. For a line near 90 cm⁻¹ that pressure softens fast, they were −5.9 and −4.4.", "Polar modes are taken at their transverse frequencies.", "The cell's angles change too, so the axes' changes needn't add up to the volume's.", "The remaining notes are on the crystal's structure and ground state.", "r²SCAN can choose the wrong magnetic order, or give one to a crystal that really has none."], "caution": "The crystal's structure or ground state is in some doubt; see the notes after the results.", "values": {"highest_mode_slope_cm-1_per_GPa": 5.1, "highest_mode_gruneisen_parameter": 0.51, "least_gruneisen_parameter_of_modes_from_50_cm-1": 0.36, "modes": [{"frequency_cm-1": 76, "symmetry": "Ag", "allowed_in": "Raman", "gruneisen_parameter": 3.3, "slope_cm-1_per_GPa": 3.9, "kinetic_energy_and_motion": "Ba 98%"}, {"frequency_cm-1": 83, "symmetry": "Au", "allowed_in": "infrared", "gruneisen_parameter": 3.7, "slope_cm-1_per_GPa": 4.8, "kinetic_energy_and_motion": "Ba 55%, F 29%"}, {"frequency_cm-1": 90, "symmetry": "Ag", "allowed_in": "Raman", "gruneisen_parameter": 2.6, "slope_cm-1_per_GPa": 3.6, "kinetic_energy_and_motion": "Ba 89%"}, {"frequency_cm-1": 92, "symmetry": "Au", "allowed_in": "infrared", "gruneisen_parameter": 2.7, "slope_cm-1_per_GPa": 3.9, "kinetic_energy_and_motion": "Ba 52%, F 32%"}, {"frequency_cm-1": 96, "symmetry": "Ag", "allowed_in": "Raman", "gruneisen_parameter": 1.6, "slope_cm-1_per_GPa": 2.3, "kinetic_energy_and_motion": "Ba 65%, F 22%"}, {"frequency_cm-1": 108, "symmetry": "Ag", "allowed_in": "Raman", "gruneisen_parameter": 2.2, "slope_cm-1_per_GPa": 3.7, "kinetic_energy_and_motion": "F 70%, Ba 22%"}, {"frequency_cm-1": 115, "symmetry": "Au", "allowed_in": "infrared", "gruneisen_parameter": 2.5, "slope_cm-1_per_GPa": 4.4, "kinetic_energy_and_motion": "F 58%, Ba 33%"}, {"frequency_cm-1": 142, "symmetry": "Au", "allowed_in": "infrared", "gruneisen_parameter": 2.9, "slope_cm-1_per_GPa": 6.3, "kinetic_energy_and_motion": "F 49%, Ba 29%, Cu 21%"}, {"frequency_cm-1": 144, "symmetry": "Ag", "allowed_in": "Raman", "gruneisen_parameter": 1.0, "slope_cm-1_per_GPa": 2.3, "kinetic_energy_and_motion": "F 78%, Cu 22%"}, {"frequency_cm-1": 151, "symmetry": "Au", "allowed_in": "infrared", "gruneisen_parameter": 1.1, "slope_cm-1_per_GPa": 2.6, "kinetic_energy_and_motion": "F 87%"}, {"frequency_cm-1": 152, "symmetry": "Ag", "allowed_in": "Raman", "gruneisen_parameter": 2.4, "slope_cm-1_per_GPa": 5.6, "kinetic_energy_and_motion": "F 88%"}, {"frequency_cm-1": 156, "symmetry": "Ag", "allowed_in": "Raman", "gruneisen_parameter": 1.3, "slope_cm-1_per_GPa": 3.2, "kinetic_energy_and_motion": "F 71%, Cu 23%"}, {"frequency_cm-1": 173, "symmetry": "Au", "allowed_in": "infrared", "gruneisen_parameter": 1.8, "slope_cm-1_per_GPa": 4.8, "kinetic_energy_and_motion": "F 87%"}, {"frequency_cm-1": 174, "symmetry": "Ag", "allowed_in": "Raman", "gruneisen_parameter": 0.75, "slope_cm-1_per_GPa": 2.0, "kinetic_energy_and_motion": "F 50%, Cu 43%"}, {"frequency_cm-1": 181, "symmetry": "Ag", "allowed_in": "Raman", "gruneisen_parameter": 1.12, "slope_cm-1_per_GPa": 3.1, "kinetic_energy_and_motion": "F 77%, Cu 19%"}, {"frequency_cm-1": 186, "symmetry": "Au", "allowed_in": "infrared", "gruneisen_parameter": 0.96, "slope_cm-1_per_GPa": 2.8, "kinetic_energy_and_motion": "F 82%"}, {"frequency_cm-1": 200, "symmetry": "Au", "allowed_in": "infrared", "gruneisen_parameter": 1.01, "slope_cm-1_per_GPa": 3.1, "kinetic_energy_and_motion": "F 89%"}, {"frequency_cm-1": 204, "symmetry": "Ag", "allowed_in": "Raman", "gruneisen_parameter": 1.63, "slope_cm-1_per_GPa": 5.2, "kinetic_energy_and_motion": "F 84%"}, {"frequency_cm-1": 211, "symmetry": "Au", "allowed_in": "infrared", "gruneisen_parameter": 0.85, "slope_cm-1_per_GPa": 2.8, "kinetic_energy_and_motion": "F 87%"}, {"frequency_cm-1": 217, "symmetry": "Ag", "allowed_in": "Raman", "gruneisen_parameter": 1.66, "slope_cm-1_per_GPa": 5.6, "kinetic_energy_and_motion": "F 96%"}, {"frequency_cm-1": 226, "symmetry": "Au", "allowed_in": "infrared", "gruneisen_parameter": 0.63, "slope_cm-1_per_GPa": 2.2, "kinetic_energy_and_motion": "F 93%"}, {"frequency_cm-1": 239, "symmetry": "Au", "allowed_in": "infrared", "gruneisen_parameter": 0.79, "slope_cm-1_per_GPa": 2.9, "kinetic_energy_and_motion": "F 87%"}, {"frequency_cm-1": 254, "symmetry": "Au", "allowed_in": "infrared", "gruneisen_parameter": 0.6, "slope_cm-1_per_GPa": 2.4, "kinetic_energy_and_motion": "F 86%"}, {"frequency_cm-1": 259, "symmetry": "Ag", "allowed_in": "Raman", "gruneisen_parameter": 1.17, "slope_cm-1_per_GPa": 4.7, "kinetic_energy_and_motion": "F 88%; stretches Cu–F"}, {"frequency_cm-1": 264, "symmetry": "Au", "allowed_in": "infrared", "gruneisen_parameter": 0.95, "slope_cm-1_per_GPa": 3.9, "kinetic_energy_and_motion": "F 78%, Cu 18%"}, {"frequency_cm-1": 267, "symmetry": "Ag", "allowed_in": "Raman", "gruneisen_parameter": 1.26, "slope_cm-1_per_GPa": 5.2, "kinetic_energy_and_motion": "F 96%"}, {"frequency_cm-1": 273, "symmetry": "Ag", "allowed_in": "Raman", "gruneisen_parameter": 0.81, "slope_cm-1_per_GPa": 3.4, "kinetic_energy_and_motion": "F 78%, Cu 22%"}, {"frequency_cm-1": 297, "symmetry": "Au", "allowed_in": "infrared", "gruneisen_parameter": 0.93, "slope_cm-1_per_GPa": 4.3, "kinetic_energy_and_motion": "F 86%"}, {"frequency_cm-1": 307, "symmetry": "Ag", "allowed_in": "Raman", "gruneisen_parameter": 0.63, "slope_cm-1_per_GPa": 3.0, "kinetic_energy_and_motion": "F 76%, Cu 24%"}, {"frequency_cm-1": 316, "symmetry": "Au", "allowed_in": "infrared", "gruneisen_parameter": 1.05, "slope_cm-1_per_GPa": 5.2, "kinetic_energy_and_motion": "F 83%"}, {"frequency_cm-1": 326, "symmetry": "Ag", "allowed_in": "Raman", "gruneisen_parameter": 0.71, "slope_cm-1_per_GPa": 3.6, "kinetic_energy_and_motion": "F 92%"}, {"frequency_cm-1": 336, "symmetry": "Au", "allowed_in": "infrared", "gruneisen_parameter": 1.35, "slope_cm-1_per_GPa": 7.0, "kinetic_energy_and_motion": "F 77%, Cu 21%; stretches Cu–F"}, {"frequency_cm-1": 346, "symmetry": "Ag", "allowed_in": "Raman", "gruneisen_parameter": 0.64, "slope_cm-1_per_GPa": 3.4, "kinetic_energy_and_motion": "F 93%"}, {"frequency_cm-1": 358, "symmetry": "Ag", "allowed_in": "Raman", "gruneisen_parameter": 0.97, "slope_cm-1_per_GPa": 5.4, "kinetic_energy_and_motion": "F 93%"}, {"frequency_cm-1": 373, "symmetry": "Au", "allowed_in": "infrared", "gruneisen_parameter": 0.36, "slope_cm-1_per_GPa": 2.1, "kinetic_energy_and_motion": "F 76%, Al 24%"}, {"frequency_cm-1": 400, "symmetry": "Ag", "allowed_in": "Raman", "gruneisen_parameter": 0.76, "slope_cm-1_per_GPa": 4.7, "kinetic_energy_and_motion": "F 93%; stretches Cu–F"}, {"frequency_cm-1": 417, "symmetry": "Au", "allowed_in": "infrared", "gruneisen_parameter": 0.47, "slope_cm-1_per_GPa": 3.0, "kinetic_energy_and_motion": "F 62%, Al 28%"}, {"frequency_cm-1": 424, "symmetry": "Ag", "allowed_in": "Raman", "gruneisen_parameter": 0.89, "slope_cm-1_per_GPa": 5.9, "kinetic_energy_and_motion": "F 92%; stretches Cu–F"}, {"frequency_cm-1": 437, "symmetry": "Ag", "allowed_in": "Raman", "gruneisen_parameter": 0.99, "slope_cm-1_per_GPa": 6.7, "kinetic_energy_and_motion": "F 91%; stretches Cu–F"}, {"frequency_cm-1": 440, "symmetry": "Au", "allowed_in": "infrared", "gruneisen_parameter": 0.55, "slope_cm-1_per_GPa": 3.8, "kinetic_energy_and_motion": "F 91%; stretches Cu–F"}, {"frequency_cm-1": 451, "symmetry": "Au", "allowed_in": "infrared", "gruneisen_parameter": 0.57, "slope_cm-1_per_GPa": 4.0, "kinetic_energy_and_motion": "F 65%, Al 25%; stretches Cu–F"}, {"frequency_cm-1": 485, "symmetry": "Ag", "allowed_in": "Raman", "gruneisen_parameter": 0.52, "slope_cm-1_per_GPa": 3.9, "kinetic_energy_and_motion": "F 96%; stretches Cu–F"}, {"frequency_cm-1": 520, "symmetry": "Au", "allowed_in": "infrared", "gruneisen_parameter": 0.6, "slope_cm-1_per_GPa": 4.8, "kinetic_energy_and_motion": "F 64%, Cu 32%; stretches Cu–F"}, {"frequency_cm-1": 525, "symmetry": "Au", "allowed_in": "infrared", "gruneisen_parameter": 1.0, "slope_cm-1_per_GPa": 8.2, "kinetic_energy_and_motion": "F 51%, Al 47%; stretches Al–F"}, {"frequency_cm-1": 531, "symmetry": "Ag", "allowed_in": "Raman", "gruneisen_parameter": 0.64, "slope_cm-1_per_GPa": 5.3, "kinetic_energy_and_motion": "F 69%, Cu 31%; stretches Cu–F"}, {"frequency_cm-1": 533, "symmetry": "Au", "allowed_in": "infrared", "gruneisen_parameter": 0.62, "slope_cm-1_per_GPa": 5.1, "kinetic_energy_and_motion": "F 59%, Al 38%; stretches Al–F"}, {"frequency_cm-1": 581, "symmetry": "Ag", "allowed_in": "Raman", "gruneisen_parameter": 0.43, "slope_cm-1_per_GPa": 3.9, "kinetic_energy_and_motion": "F 97%; stretches Al–F and Cu–F"}, {"frequency_cm-1": 639, "symmetry": "Au", "allowed_in": "infrared", "gruneisen_parameter": 0.51, "slope_cm-1_per_GPa": 5.1, "kinetic_energy_and_motion": "Al 61%, F 39%; stretches Al–F"}], "bulk_modulus_GPa": 64, "percent_change_of_axes_for_1_percent_of_volume": {"a": 0.31, "b": 0.18, "c": 0.49}}, "structure": {"cell": {"a": 5.196, "b": 6.824, "c": 7.37, "alpha": 64.43, "beta": 70.61, "gamma": 73.6}, "sites": [["Ba", "2i", 0.2027, 0.2957, 0.2628], ["Cu", "2i", 0.4482, 0.7264, 0.3274], ["Al", "1a", 0, 0, 0], ["F", "2i", 0.0454, 0.7296, 0.0056], ["F", "2i", 0.1007, 0.8937, 0.2454], ["F", "2i", 0.2544, 0.4689, 0.5372], ["F", "2i", 0.323, 0.8526, 0.528], ["F", "2i", 0.3597, 1.0179, 0.8553], ["F", "2i", 0.4569, 0.4111, 0.8596]], "relaxed_in": "r²SCAN", "starting_structure": "a guess, made by putting other elements into another crystal's structure, and relaxing or resizing it with learned potentials"}, "ground_state": {"method": "r²SCAN", "program": "dft", "energy_above_hull_meV_per_atom": 0, "magnetic_order": "antiferromagnetic", "kind_of_order_is_decided_in_this_method": false}, "notes_on_the_results": {"notes": ["A separate calculation of its harmonic spectrum, by frozen waves, found no imaginary mode at its own wavevectors.", "The remaining notes are on the crystal's structure and ground state.", "The magnetic order is undecided, since the lowest states are too close to rank with confidence.", "Without a U, the gap in r²SCAN of a compound with moments on an open d shell can be several times too narrow."]}, "run_times": {"this_property": ["r²SCAN relaxation in a fixed cell, 9 runs (34 atoms, 96 k-points, spin-polarised): from 42 s (1 step) to 98 s (5 steps) on 16 vCPUs (AMD EPYC), summing to 11 min.", "r²SCAN finite-difference Γ-point phonons with their ground state, 3 runs (34 atoms, 96 k-points, spin-polarised): 54 to 67 min each on 16 vCPUs (Intel Xeon), summing to 3.0 h.", "Together these used 51 vCPU-hours."]}}